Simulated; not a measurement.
{"formula": "NiH6I2", "space_group": "C2/m", "property": "orbital make-up of the electronic states", "method": {"name": "r²SCAN+rVV10, with Löwdin's projections of the states", "program": "our DFT code", "known_error": "In our tests on 61 crystals, our DFT code and VASP agreed within 0.05 eV on a centre and 1 point on a share nine times in ten, but another choice of orbitals often changes a share by 10 to 60% of itself, and typically moves a centre by 0.1 eV, or by 0.3 for an early metal's d and 0.7 for a metal's p."}, "notes": ["Our DFT code projects the states on free atoms' orbitals, made orthogonal by Löwdin's method, and our own script averages over energy, so counts and shares are approximate.", "A shell's centre is the mean energy of the middle 80% of its filled states, over all its element's atoms, and its marks are the means around their 10% and 90% points. Its count includes its share of the bonds, so a formally empty shell has one too.", "Energies are from the valence-band top, and states are counted down to −12 eV, or −17 for I 5p. A shell may have gaps between its marks, so its centre is a mean and needn't be a level. Weight in a distant band can pull a mark far out, and the centre too.", "The shares of the highest filled and the lowest empty state are means over any states that are degenerate with them. Those within 0.3 eV can differ, since a flatter band nearby can outweigh that state.", "The rest of the states lies in shells that aren't named, such as most elements' outer s, or in no orbital, as between the atoms. Most metals' empty p shells aren't projected on, so their neighbours' counts and shares take in part of that weight.", "These states are calculated without spin–orbit coupling, which would split I 5p."], "caution": "The crystal's structure or ground state is in some doubt; see the notes after the results.", "structure": {"cell": {"a": 5.858, "b": 15.369, "c": 3.647, "beta": 90.78}, "sites": [["Ni", "2a", 0, 0, 0], ["H", "4i", 0.4358, 0, 1.0017], ["H", "8j", 0.0351, 0.3097, 0.086], ["I", "4h", 0, 0.1102, 0.5]], "relaxed_in": "r²SCAN+rVV10", "starting_structure": "a calculated one from the Alexandria database"}, "values": {"filled_shells": {"Ni 3d": {"electrons_per_atom": 8.8, "centre_eV": -1.05, "lower_mark_eV": -3.2, "upper_mark_eV": -0.1}, "H 1s": {"electrons_per_atom": 1.0, "centre_eV": -5.54, "lower_mark_eV": -6.1, "upper_mark_eV": -4.7}, "I 5p": {"electrons_per_atom": 5.2, "centre_eV": -2.87, "lower_mark_eV": -4.8, "upper_mark_eV": -1.1}}, "shares_within_0.3_eV_of_the_valence_band_top_percent": {"Ni 3d": 81, "I 5p": 15, "H 1s": 1, "the rest": 3}, "shares_within_0.3_eV_of_the_conduction_band_bottom_percent": {"Ni 3d": 49, "I 5p": 46, "the rest": 4}, "shares_of_the_highest_filled_state_percent": {"Ni 3d": 68, "I 5p": 31}, "shares_of_the_lowest_empty_state_percent": {"Ni 3d": 51, "I 5p": 44, "H 1s": 1, "the rest": 4}}, "ground_state": {"method": "r²SCAN+rVV10", "program": "our DFT code", "energy_above_hull_meV_per_atom": 96, "magnetic_order": "none"}, "notes_on_the_results": {"notes": ["The remaining notes are on the crystal's structure and ground state.", "At its size, the gap in r²SCAN+rVV10 is typically 20 to 40% too narrow, by our tests, and can be under half the real one."]}, "run_times": {"this_property": ["Our DFT code, r²SCAN+rVV10 single point with density of states (9 atoms, 288 k-points, 1,500-point k-mesh for the density of states): 23 s on 16 vCPUs (Intel Xeon)."]}}